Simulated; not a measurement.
{"formula": "CuHg2AlSe4", "space_group": "I-4", "property": "shifts of the vibrations at Γ with pressure", "method": {"name": "harmonic modes at Γ, from force constants by displacements in r²SCAN+rVV10, in cells with 1% less and more volume, with the shape and atoms relaxed", "program": "The DFT code, with our own scripts for the modes and their slopes", "known_error": "In our tests on 14 insulators without moments, half of 62 measured slopes, all under 10 cm⁻¹ per GPa, were met within 0.4, and nine in ten within 1.1."}, "notes": ["A Grüneisen parameter is −d ln ν/d ln V, and a slope is that times the frequency over the bulk modulus, both at zero pressure and 0 K.", "Under 50 cm⁻¹ neither a Grüneisen parameter nor a slope counts as a value, since a small error in the forces can change them much.", "In our tests, two codes' Grüneisen parameters differed by up to 0.15 for lines above 170 cm⁻¹, and mostly by up to 0.4 for those from 90 to 150, and none under 90 was compared. For a line near 90 cm⁻¹ that pressure softens fast, they were −5.9 and −4.4.", "Polar modes are taken at their transverse frequencies.", "The values leave out spin–orbit coupling.", "The remaining notes are on the crystal's structure and ground state.", "r²SCAN+rVV10 puts Cu's and Ag's filled d levels too high, so such a compound's gap is typically 0.6 to 1.1 eV too narrow, and can close."], "values": {"highest_mode_slope_cm-1_per_GPa": 8.0, "highest_mode_gruneisen_parameter": 1.4, "least_gruneisen_parameter_of_modes_from_50_cm-1": -0.1, "modes": [{"frequency_cm-1": 27, "symmetry": "E", "allowed_in": "Raman and infrared", "gruneisen_parameter": null, "slope_cm-1_per_GPa": null, "kinetic_energy_and_motion": "Hg 77%, Se 18%"}, {"frequency_cm-1": 38, "symmetry": "B", "allowed_in": "Raman and infrared", "gruneisen_parameter": null, "slope_cm-1_per_GPa": null, "kinetic_energy_and_motion": "Hg 57%, Se 22%, Cu 20%"}, {"frequency_cm-1": 45, "symmetry": "B", "allowed_in": "Raman and infrared", "gruneisen_parameter": null, "slope_cm-1_per_GPa": null, "kinetic_energy_and_motion": "Hg 66%, Se 24%"}, {"frequency_cm-1": 71, "symmetry": "E", "allowed_in": "Raman and infrared", "gruneisen_parameter": -0.1, "slope_cm-1_per_GPa": -0.1, "kinetic_energy_and_motion": "Se 36%, Cu 30%, Hg 27%"}, {"frequency_cm-1": 126, "symmetry": "E", "allowed_in": "Raman and infrared", "gruneisen_parameter": 1.8, "slope_cm-1_per_GPa": 3.7, "kinetic_energy_and_motion": "Se 43%, Hg 28%, Cu 25%"}, {"frequency_cm-1": 134, "symmetry": "B", "allowed_in": "Raman and infrared", "gruneisen_parameter": 1.9, "slope_cm-1_per_GPa": 4.2, "kinetic_energy_and_motion": "Cu 44%, Se 41%"}, {"frequency_cm-1": 165, "symmetry": "E", "allowed_in": "Raman and infrared", "gruneisen_parameter": 1.6, "slope_cm-1_per_GPa": 4.1, "kinetic_energy_and_motion": "Se 83%, Hg 16%"}, {"frequency_cm-1": 165, "symmetry": "A", "allowed_in": "Raman", "gruneisen_parameter": 1.4, "slope_cm-1_per_GPa": 3.8, "kinetic_energy_and_motion": "Se 100%"}, {"frequency_cm-1": 167, "symmetry": "B", "allowed_in": "Raman and infrared", "gruneisen_parameter": 1.1, "slope_cm-1_per_GPa": 3.0, "kinetic_energy_and_motion": "Se 84%"}, {"frequency_cm-1": 170, "symmetry": "A", "allowed_in": "Raman", "gruneisen_parameter": 1.67, "slope_cm-1_per_GPa": 4.5, "kinetic_energy_and_motion": "Se 100%"}, {"frequency_cm-1": 188, "symmetry": "E", "allowed_in": "Raman and infrared", "gruneisen_parameter": 2.36, "slope_cm-1_per_GPa": 7.1, "kinetic_energy_and_motion": "Se 63%, Cu 33%; stretches Cu–Se"}, {"frequency_cm-1": 200, "symmetry": "B", "allowed_in": "Raman and infrared", "gruneisen_parameter": 2.2, "slope_cm-1_per_GPa": 7.0, "kinetic_energy_and_motion": "Se 72%, Cu 25%; stretches Cu–Se"}, {"frequency_cm-1": 202, "symmetry": "A", "allowed_in": "Raman", "gruneisen_parameter": 1.4, "slope_cm-1_per_GPa": 4.5, "kinetic_energy_and_motion": "Se 100%"}, {"frequency_cm-1": 337, "symmetry": "E", "allowed_in": "Raman and infrared", "gruneisen_parameter": 1.43, "slope_cm-1_per_GPa": 7.7, "kinetic_energy_and_motion": "Al 82%, Se 18%; stretches Al–Se"}, {"frequency_cm-1": 357, "symmetry": "B", "allowed_in": "Raman and infrared", "gruneisen_parameter": 1.4, "slope_cm-1_per_GPa": 8.0, "kinetic_energy_and_motion": "Al 82%, Se 17%; stretches Al–Se"}], "bulk_modulus_GPa": 63, "percent_change_of_axes_for_1_percent_of_volume": {"a": 0.31, "c": 0.38}}, "structure": {"cell": {"a": 5.887, "c": 11.466}, "sites": [["Cu", "2a", 0, 0, 0], ["Hg", "2b", 0, 0, 0.5], ["Hg", "2c", 0, 0.5, 0.25], ["Al", "2d", 0, 0.5, 0.75], ["Se", "8g", 0.21, 0.2506, 0.8758]], "relaxed_in": "r²SCAN+rVV10", "starting_structure": "a calculated one from the Alexandria database"}, "ground_state": {"method": "r²SCAN+rVV10", "program": "dft", "energy_above_hull_meV_per_atom": 7, "magnetic_order": "none"}, "notes_on_the_results": {"notes": ["A separate calculation of its harmonic spectrum, by frozen waves, found no imaginary mode at its own wavevectors."]}, "run_times": {"this_property": ["r²SCAN+rVV10 relaxation in a fixed cell, 5 runs (8 atoms, 200 k-points): from 9 s (1 step) to 16 s (3 steps) on 16 vCPUs (AMD EPYC), summing to 57 s.", "r²SCAN+rVV10 finite-difference Γ-point phonons with their ground state, 4 runs (8 atoms): from 1.7 min (200 k-points) to 6.0 min (800 k-points) on 16 vCPUs (AMD EPYC), summing to 18 min.", "Together these used 5.0 vCPU-hours."]}}